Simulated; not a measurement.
{"formula": "MgCrSi2O6", "space_group": "P2_1/c", "property": "electric field gradients and quadrupole couplings", "method": {"name": "r²SCAN+U (U = 1 eV on Cr)", "program": "dft", "known_error": "In our tests on 74 crystals, none a known magnet or with a U, 83 quadrupole couplings lay typically 10% from the measured ones, but small ones can be far off, and in four salts with nearly degenerate d orbitals Fe's Mössbauer splittings were mostly 1.6 to 3 times too large."}, "notes": ["The gradients are for atoms at rest. Vzz is the tensor's principal value of largest size. A coupling is the size of eQVzz/h, for the isotope's tabulated quadrupole moment Q (Stone, IAEA, INDC(NDS)-0833, 2021). A site's number counts its element's sites in the structure's order.", "The gradients are those of the magnetic state, whose order, uneven filling of the orbitals or slight distortion can give a site a gradient or an asymmetry that the structure's symmetry forbids. Where it makes a site's atoms differ, the largest is given. An NQR line leaves out the hyperfine field of that order, which would split it.", "The remaining notes are on the crystal's structure and ground state.", "In our tests on oxides, the gap in r²SCAN with a U missed measured ones by 0.5 eV on average, and was about as often too wide as too narrow.", "r²SCAN+U can choose the wrong magnetic order, or give one to a crystal that really has none."], "caution": "The crystal's structure or ground state is in some doubt; see the notes after the results.", "structure": {"cell": {"a": 9.381, "b": 9.25, "c": 5.179, "beta": 101.85}, "sites": [["Mg", "4e", 0.2524, -0.0102, 0.0403], ["Cr", "4e", 0.2537, 0.1499, 0.534], ["Si", "4e", 0.0367, 0.6634, 0.7305], ["Si", "4e", 0.44, 0.6605, 0.1624], ["O", "4e", 0.0985, 0.726, 0.476], ["O", "4e", 0.1095, 0.5084, 0.7734], ["O", "4e", 0.1416, 0.1672, 0.8314], ["O", "4e", 0.3478, 0.5274, 0.238], ["O", "4e", 0.3863, 0.1328, 0.266], ["O", "4e", 0.3973, 0.7002, 0.8402]], "relaxed_in": "r²SCAN+U (U = 1 eV on Cr)", "starting_structure": "a calculated one from the Materials Project"}, "values": {"sites": {"Mg": {"Vzz_1e21_V_per_m2": -3.48, "asymmetry": 0.36, "Vzz_axis": "towards a neighbouring O", "isotope": "25Mg", "quadrupole_coupling_size_MHz": 16.7, "highest_NQR_line_MHz": 4.9}, "Cr": {"Vzz_1e21_V_per_m2": -6.74, "asymmetry": 0.1, "isotope": "53Cr", "quadrupole_coupling_size_MHz": 24.4, "highest_NQR_line_MHz": 12.2}, "Si1": {"Vzz_1e21_V_per_m2": -3.4, "asymmetry": 0.36}, "Si2": {"Vzz_1e21_V_per_m2": -3.37, "asymmetry": 0.49}, "O1": {"Vzz_1e21_V_per_m2": 7.47, "asymmetry": 0.79, "isotope": "17O", "quadrupole_coupling_size_MHz": 4.62, "highest_NQR_line_MHz": 1.27}, "O2": {"Vzz_1e21_V_per_m2": 5.11, "asymmetry": 0.53, "isotope": "17O", "quadrupole_coupling_size_MHz": 3.16, "highest_NQR_line_MHz": 0.904}, "O3": {"Vzz_1e21_V_per_m2": 4.71, "asymmetry": 0.64, "isotope": "17O", "quadrupole_coupling_size_MHz": 2.91, "highest_NQR_line_MHz": 0.818}, "O4": {"Vzz_1e21_V_per_m2": 5.63, "asymmetry": 0.77, "isotope": "17O", "quadrupole_coupling_size_MHz": 3.49, "highest_NQR_line_MHz": 0.957}, "O5": {"Vzz_1e21_V_per_m2": 5.28, "asymmetry": 0.31, "isotope": "17O", "quadrupole_coupling_size_MHz": 3.27, "highest_NQR_line_MHz": 0.963}, "O6": {"Vzz_1e21_V_per_m2": 8.82, "asymmetry": 0.73, "isotope": "17O", "quadrupole_coupling_size_MHz": 5.46, "highest_NQR_line_MHz": 1.51}}}, "ground_state": {"method": "r²SCAN+U", "program": "dft", "energy_above_hull_meV_per_atom": 74, "magnetic_order": "antiferromagnetic"}, "notes_on_the_results": {"notes": ["The remaining notes are on the crystal's structure and ground state.", "The crystal's relaxation moved far from the starting structure.", "Another structure of this formula, one from the Materials Project in space group Pbca, lies 36 meV per atom below the crystal.", "The lowest calculated mixture of competing phases rests on the fitted energy of Cr, with which that metal's compounds are usually off by 0.1 eV for each of its atoms, and seldom by over 0.3. Alloys and other metal-rich compounds of Cr are left out in r²SCAN+U, and one of them might lower the mixture.", "The electrons with a U may settle in several states, and this is the lowest that a search found in this cell."]}, "run_times": {"this_property": ["r²SCAN+U single point with electric field gradients (40 atoms, 84 k-points, spin-polarised): 98 s on 16 vCPUs (Intel Xeon)."]}}